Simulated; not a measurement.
{"formula": "MoMnFe", "space_group": "R-3m", "property": "electric field gradients and quadrupole couplings", "method": {"name": "r²SCAN", "program": "dft", "known_error": "In our tests on 74 crystals, none a known magnet or with a U, 83 quadrupole couplings lay typically 10% from the measured ones, but small ones can be far off, and in four salts with nearly degenerate d orbitals Fe's Mössbauer splittings were mostly 1.6 to 3 times too large."}, "notes": ["The gradients are for atoms at rest. Vzz is the tensor's principal value of largest size. A coupling is the size of eQVzz/h, for the isotope's tabulated quadrupole moment Q (Stone, IAEA, INDC(NDS)-0833, 2021). A site's number counts its element's sites in the structure's order.", "The remaining notes are on the crystal's structure and ground state.", "r²SCAN puts the magnetic metals Cr, Fe and Co too low in energy beside many of their compounds, so one that has been made can seem unstable, most of all where that element is among its competing phases.", "r²SCAN can give a metal moments that are too large, or that the real one lacks, and can choose the wrong order.", "r²SCAN's large moments on Mn made several metals' volumes over 5% too large in our tests."], "caution": "Some of these results are doubtful; see the notes after them.", "values": {"sites": {"Mo1": {"Vzz_1e21_V_per_m2": -2.36, "asymmetry": 0.41, "isotope": "95Mo", "quadrupole_coupling_size_MHz": 1.25, "highest_NQR_line_MHz": 0.365}, "Mo2": {"Vzz_1e21_V_per_m2": -2.53, "asymmetry": 0.05, "isotope": "95Mo", "quadrupole_coupling_size_MHz": 1.35, "highest_NQR_line_MHz": 0.404}, "Mo3": {"Vzz_1e21_V_per_m2": -2.77, "asymmetry": 0.02, "isotope": "95Mo", "quadrupole_coupling_size_MHz": 1.47, "highest_NQR_line_MHz": 0.442}, "Mn1": {"Vzz_1e21_V_per_m2": -1.73, "asymmetry": 0.15, "Vzz_axis": "along c", "isotope": "55Mn", "quadrupole_coupling_size_MHz": 13.8, "highest_NQR_line_MHz": 4.11}, "Mn2": {"Vzz_1e21_V_per_m2": -0.82, "asymmetry": 0.56, "Vzz_axis": "at 13° to its shortest bond (to Fe)", "isotope": "55Mn", "quadrupole_coupling_size_MHz": 6.58, "highest_NQR_line_MHz": 1.87}, "Mn3": {"Vzz_1e21_V_per_m2": -3.71, "asymmetry": 0.4, "isotope": "55Mn", "quadrupole_coupling_size_MHz": 29.6, "highest_NQR_line_MHz": 8.63}, "Fe": {"Vzz_1e21_V_per_m2": -2.42, "asymmetry": 0.4}}}, "structure": {"cell": {"a": 4.743, "c": 35.681}, "sites": [["Mo", "6c", 0, 0, 0.2362], ["Mo", "6c", 0, 0, 0.3185], ["Mo", "6c", 0, 0, 0.4588], ["Mn", "3a", 0, 0, 0], ["Mn", "6c", 0, 0, 0.1101], ["Mn", "9d", 0.5, 0, 0.5], ["Fe", "18h", 0.1604, 0.8396, 0.6112]], "relaxed_in": "r²SCAN", "starting_structure": "a calculated one from the Open Quantum Materials Database"}, "ground_state": {"method": "r²SCAN", "program": "dft", "energy_above_hull_meV_per_atom": 149, "magnetic_order": "ferrimagnetic"}, "notes_on_the_results": {"notes": ["By Löwdin's projections, Mn1's d orbitals hold 5.63 electrons, and dxy + dx²−y² − (dxz + dyz)/2 − dz² is −0.01, with z along the axis of Vzz; Mn2's d orbitals hold 5.70 electrons, and dxy + dx²−y² − (dxz + dyz)/2 − dz² is −0.04, with z along the axis of Vzz; Mn3's d orbitals hold 5.83 electrons, and dxy + dx²−y² − (dxz + dyz)/2 − dz² is −0.18, with z along the axis of Vzz. These counts move charge from anions to cations, so they compare only between sites with like neighbours, and to about 0.03 electron. A positive imbalance makes Vzz more positive, but uneven p orbitals, which aren't counted, often outweigh it.", "At Mo1, Mo2, Mo3 and Fe, a coarser mesh of k-points may change the gradient by up to a quarter, or by 0.04 × 10²¹ V/m² where it is small.", "The gradients are those of the magnetic state, whose order, uneven filling of the orbitals or slight distortion can give a site a gradient or an asymmetry that the structure's symmetry forbids. Where it makes a site's atoms differ, the largest is given. Vzz runs from −3.71 to +1.17 at Mn3 and from −2.42 to −1.80 at Fe. An NQR line leaves out the hyperfine field of that order, which would split it.", "The remaining notes are on the crystal's structure and ground state.", "In its magnetic order, a distortion strains the crystal by up to 1.0% and shifts atoms by up to 0.08 Å, which is averaged out in the structure that is given."]}, "run_times": {"this_property": ["r²SCAN single point with electric field gradients, 2 runs (18 atoms, spin-polarised): 2.5 min (384 k-points) and 5.2 min (945 k-points) on 16 vCPUs (Intel Xeon).", "r²SCAN single point (18 atoms, 384 k-points, spin-polarised): 2.7 min on 16 vCPUs (Intel Xeon).", "Together these used 2.8 vCPU-hours."]}}